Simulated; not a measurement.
{"formula": "PdAu2Sn3", "space_group": "R-3c", "property": "Mössbauer parameters", "of": {"nucleus": "197Au"}, "method": {"name": "r²SCAN", "program": "dft", "known_error": "Those of linear gold(I) were 11 to 38% too small, and those of square-planar gold(III) up to 1.9 mm/s off, most of all where the measured one is near zero."}, "notes": ["Spin–orbit coupling is left out, which can move the gradients at and beside Au and Sn. In our tests it moved some heavy elements' by next to nothing, and Bi's in Bi₂Se₃ by over half.", "The line was fitted to shifts from −1.47 to +2.45 mm/s, so one outside that range may be further off."], "values": {"sites": {"Au": {"isomer_shift_mm_per_s": null, "quadrupole_splitting_mm_per_s": -1.62, "Vzz_1e21_V_per_m2": -15.3, "asymmetry": 0, "Vzz_axis": "along c (along its bonds to Au and Pd)"}}}, "structure": {"cell": {"a": 7.336, "c": 16.865}, "sites": [["Pd", "6b", 0, 0, 0], ["Au", "12c", 0, 0, 0.1676], ["Sn", "18e", 0.3435, 0, 0.25]], "relaxed_in": "r²SCAN", "starting_structure": "a calculated one from the Alexandria database"}, "ground_state": {"method": "r²SCAN", "program": "dft", "energy_above_hull_meV_per_atom": 8, "magnetic_order": "none"}, "notes_on_the_results": {"notes": ["The parameters are for atoms at rest. Velocities are for the γ ray of 77.3 keV. The splitting has the sign of eQVzz, for the ground level's tabulated quadrupole moment Q of +547 mb (Stone, IAEA, INDC(NDS)-0833, 2021).", "At Au the isomer shift comes out as +2.72 mm/s.", "By Löwdin's projections in the DFT code, Au's d orbitals hold 9.61 electrons, and dxy + dx²−y² − (dxz + dyz)/2 − dz² is −0.01, with z along the axis of Vzz. These counts move charge from anions to cations, so they compare only between sites with like neighbours, and to about 0.03 electron. A positive imbalance makes Vzz more positive, but uneven p orbitals, which aren't counted, often outweigh it.", "The isomer shift is against a source in Pt, from the density at the nucleus by a straight line that is fitted to the measured shifts of 12 sites. It misses those by nearly a fifth of their range, so the shift isn't given as a value."]}, "run_times": {"this_property": ["r²SCAN single point with electric field gradients (12 atoms, 9×9×9 k-mesh): 1.7 min on 4 vCPUs (Intel Xeon).", "r²SCAN single point with electric field gradients on a coarser k-mesh as a check (12 atoms, 7×7×7 k-mesh): 32 s on 4 vCPUs (Intel Xeon).", "r²SCAN single point (12 atoms, 7×7×7 k-mesh): 33 s on 4 vCPUs (AMD EPYC).", "Together these used 11 vCPU-minutes."]}}